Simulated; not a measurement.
{"formula": "MgWO4", "space_group": "P2/c", "property": "the elastic constants, and the bulk, shear and Young's moduli", "method": {"name": "small strains, starting from the crystal as relaxed in r²SCAN", "program": "VASP 6.6.1", "run_in": "r²SCAN", "as_run": ["VASP strained the relaxed crystal, in r²SCAN."], "in_general": "The cell is strained slightly along each independent direction, its atoms are relaxed, and the elastic constants are read from the stresses, in the ground state's own method and magnetic order. The moduli are Hill's means for a dense polycrystal at 0 K. They say how a perfect crystal gives at first, and nothing of when it yields or breaks. Our DFT code, VASP or ABINIT gives the forces and stresses, and our own scripts fit the constants to them. Outside our DFT code they also relax the atoms, and they correct VASP's stress for its cutoff."}, "notes": ["VASP strained the relaxed crystal, in r²SCAN."], "structure": {"cell": {"a": 4.678, "b": 5.678, "c": 4.923, "beta": 90.52}, "sites": [["Mg", "2e", 0, 0.1702, 0.25], ["W", "2f", 0.5, 0.6823, 0.25], ["O", "4g", 0.2424, 0.1226, 0.5991], ["O", "4g", 0.2837, 0.3922, 0.0639]], "relaxed_in": "r²SCAN", "starting_structure": "a measured one from the Crystallography Open Database"}, "values": {"bulk_modulus_in_GPa": 153, "shear_modulus_in_GPa": 69, "Young's_modulus_in_GPa": 180}, "notes_on_the_results": {"notes": ["Elastic constants in GPa (atoms relaxed under strains of about 1%, x along a and y in the plane of a and b): C₁₁ = 235, C₁₂ = 105, C₁₃ = 105, C₂₂ = 235, C₂₃ = 96.0, C₃₃ = 303, C₄₄ = 78.3, C₅₅ = 94.4, C₆₆ = 46.2, C₁₅ = 11.7, C₂₅ = −4.1, C₃₅ = 26.2, C₄₆ = −24.8.", "A polycrystal, by Hill's mean: bulk modulus 153 GPa, shear modulus 69.0 GPa, Young's modulus 180 GPa, Poisson's ratio 0.30."]}, "run_times": {"this_calculation": ["The learned potential PET-OMat, finite-difference Hessian to precondition DFT's relaxation, 9 runs (12 atoms): 8 to 14 s each on 4 vCPUs, summing to 98 s.", "VASP, r²SCAN relaxation in a fixed cell for the elastic constants, 9 runs (12 atoms, 150 k-points): from 3.0 min (3 steps) to 9.6 min (5 steps) on 16 vCPUs, summing to 54 min.", "Together these used 15 vCPU-hours."]}}